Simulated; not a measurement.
{"formula": "C6H13N3O2S", "space_group": "P-1", "property": "orbital make-up of the electronic states", "method": {"name": "r²SCAN+rVV10, with Löwdin's projections of the states", "program": "our DFT code", "known_error": "In our tests on 61 crystals, our DFT code and VASP agreed within 0.05 eV on a centre and 1 point on a share nine times in ten, but another choice of orbitals often changes a share by 10 to 60% of itself, and typically moves a centre by 0.1 eV, or by 0.3 for an early metal's d and 0.7 for a metal's p."}, "notes": ["Our DFT code projects the states on free atoms' orbitals, made orthogonal by Löwdin's method, and our own script averages over energy, so counts and shares are approximate.", "A shell's centre is the mean energy of the middle 80% of its filled states, over all its element's atoms, and its marks are the means around their 10% and 90% points. Its count includes its share of the bonds, so a formally empty shell has one too.", "What a shell has below the lowest energy that is counted, as in the 2s bands of N, O and F, is left out, so its count can be short.", "Energies are from the valence-band top, and states are counted down to −12 eV. A shell may have gaps between its marks, so its centre is a mean and needn't be a level. Weight in a distant band can pull a mark far out, and the centre too.", "The shares of the highest filled and the lowest empty state are means over any states that are degenerate with them. Those within 0.3 eV can differ, since a flatter band nearby can outweigh that state.", "The rest of the states lies in shells that aren't named, such as most elements' outer s, or in no orbital, as between the atoms.", "The remaining notes are on the crystal's structure and ground state.", "In a crystal of molecules, the gap in r²SCAN+rVV10 was typically 35 to 45% narrower than by G₀W₀ in our tests."], "values": {"filled_shells": {"C 2p": {"electrons_per_atom": 2.8, "centre_eV": -5.48, "lower_mark_eV": -8.5, "upper_mark_eV": -3.0}, "H 1s": {"electrons_per_atom": 0.6, "centre_eV": -5.64, "lower_mark_eV": -9.1, "upper_mark_eV": -3.1}, "O 2p": {"electrons_per_atom": 4.8, "centre_eV": -2.88, "lower_mark_eV": -6.4, "upper_mark_eV": -0.4}, "N 2p": {"electrons_per_atom": 3.7, "centre_eV": -4.55, "lower_mark_eV": -9.4, "upper_mark_eV": -0.6}, "S 3p": {"electrons_per_atom": 2.6, "centre_eV": -4.42, "lower_mark_eV": -6.5, "upper_mark_eV": -0.3}}, "shares_within_0.3_eV_of_the_valence_band_top_percent": {"O 2p": 43, "S 3p": 18, "N 2p": 15, "C 2p": 10, "H 1s": 5, "the rest": 9}, "shares_within_0.3_eV_of_the_conduction_band_bottom_percent": {"C 2p": 53, "N 2p": 15, "O 2p": 15, "H 1s": 11, "S 3p": 1, "the rest": 6}, "shares_of_the_highest_filled_state_percent": {"O 2p": 39, "N 2p": 19, "S 3p": 18, "C 2p": 11, "H 1s": 5, "the rest": 8}, "shares_of_the_lowest_empty_state_percent": {"C 2p": 52, "O 2p": 16, "N 2p": 13, "H 1s": 12, "S 3p": 1, "the rest": 7}}, "structure": {"cell": {"a": 5.836, "b": 7.071, "c": 11.113, "alpha": 75.51, "beta": 84.07, "gamma": 80.17}, "sites": [["C", "2i", 0.0064, 0.2469, 0.3586], ["C", "2i", 0.2684, 0.349, 0.0101], ["C", "2i", 0.2773, 0.7771, 0.2267], ["C", "2i", 0.3017, 0.3158, 0.5083], ["C", "2i", 0.3279, 0.8258, 0.0248], ["C", "2i", 0.4803, 0.3285, 0.802], ["H", "2i", -0.0062, 0.5982, 0.6899], ["H", "2i", 0.0281, 0.8406, 0.7036], ["H", "2i", 0.1205, 0.7676, 0.5616], ["H", "2i", 0.1187, 0.982, 0.8902], ["H", "2i", 0.1308, 0.2633, 0.007], ["H", "2i", 0.1643, 0.29, 0.5825], ["H", "2i", 0.2063, 0.5055, 0.9729], ["H", "2i", 0.2728, 0.4676, 0.4521], ["H", "2i", 0.309, 0.3271, 0.1067], ["H", "2i", 0.345, 0.2644, 0.7714], ["H", "2i", 0.3908, 0.8675, 0.8342], ["H", "2i", 0.4731, 0.279, 0.5464], ["H", "2i", 0.4632, 0.487, 0.7578], ["O", "2i", 0.1899, 0.7785, 0.3324], ["O", "2i", 0.4607, 0.1999, 0.3025], ["N", "2i", 0.1744, 0.8653, 0.1187], ["N", "2i", 0.2783, 0.8942, 0.9068], ["N", "2i", 0.4735, 0.2903, 0.9361], ["S", "2i", 0.2906, 0.1473, 0.4137]], "relaxed_in": "r²SCAN+rVV10", "starting_structure": "a measured one from the Crystallography Open Database"}, "ground_state": {"method": "r²SCAN+rVV10", "program": "our DFT code", "energy_above_hull_meV_per_atom": 168, "magnetic_order": "none"}, "notes_on_the_results": {"notes": ["The remaining notes are on the crystal's structure and ground state.", "Its volume ends 6% smaller than in the measured structure from which it began. The calculation leaves out thermal and zero-point expansion."]}, "run_times": {"this_property": ["Our DFT code, r²SCAN+rVV10 single point with density of states (50 atoms, 60 k-points, 480-point k-mesh for the density of states): 84 s on 16 vCPUs (AMD EPYC)."]}}